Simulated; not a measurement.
{"formula": "La5Ge2Te2", "space_group": "Cmce", "property": "orbital make-up of the electronic states", "method": {"name": "r²SCAN+rVV10, with Löwdin's projections of the states", "program": "our DFT code", "known_error": "In our tests on 61 crystals, our DFT code and VASP agreed within 0.05 eV on a centre and 1 point on a share nine times in ten, but another choice of orbitals often changes a share by 10 to 60% of itself, and typically moves a centre by 0.1 eV, or by 0.3 for an early metal's d and 0.7 for a metal's p."}, "notes": ["Our DFT code projects the states on free atoms' orbitals, made orthogonal by Löwdin's method, and our own script averages over energy, so counts and shares are approximate.", "A shell's centre is the mean energy of the middle 80% of its filled states, over all its element's atoms, and its marks are the means around their 10% and 90% points. Its count includes its share of the bonds, so a formally empty shell has one too.", "Energies are from the Fermi level, and states are counted down to −12 eV, or −17 for La 5d, Ge 4s, Ge 4p, Te 5s and Te 5p. A shell may have gaps between its marks, so its centre is a mean and needn't be a level. Weight in a distant band can pull a mark far out, and the centre too.", "Densities of states are of both spins, and are converged to about 5%, except beside narrow peaks and in dips. Those at the Fermi level are averaged over about 0.1 eV, so beside a steep edge they take in its tail.", "The rest of the states lies in shells that aren't named, such as most elements' outer s, or in no orbital, as between the atoms. Most metals' empty p shells aren't projected on, so their neighbours' counts and shares take in part of that weight.", "The d shell of La is wide enough to take in part of the neighbours' states, so its weight in the filled states and at the Fermi level can be too high.", "The f shell of La is empty in the free atom, so its count is mixed in from other states, and its weight in the filled states and at the Fermi level depends much on the projection.", "These states are calculated without spin–orbit coupling, which would split Te 5p."], "structure": {"cell": {"a": 16.033, "b": 8.297, "c": 8.374}, "sites": [["La", "4a", 0, 0, 0], ["La", "16g", 0.1263, 0.1624, 0.339], ["Ge", "8f", 0, 0.1437, 0.6421], ["Te", "8d", 0.2028, 0, 0]], "relaxed_in": "r²SCAN+rVV10", "starting_structure": "a calculated one from the Alexandria database"}, "values": {"filled_shells": {"La 5d": {"electrons_per_atom": 2.2, "centre_eV": -2.08, "lower_mark_eV": null, "upper_mark_eV": -0.2}, "La 4f": {"electrons_per_atom": 0.1, "centre_eV": -1.7, "lower_mark_eV": -4.6, "upper_mark_eV": -0.2}, "Ge 4s": {"electrons_per_atom": 1.3, "centre_eV": -7.92, "lower_mark_eV": -8.3, "upper_mark_eV": -7.1}, "Ge 4p": {"electrons_per_atom": 2.9, "centre_eV": -1.79, "lower_mark_eV": -2.7, "upper_mark_eV": -0.9}, "Te 5s": {"electrons_per_atom": 1.6, "centre_eV": -12.03, "lower_mark_eV": -12.2, "upper_mark_eV": -11.9}, "Te 5p": {"electrons_per_atom": 4.4, "centre_eV": -3.84, "lower_mark_eV": -4.5, "upper_mark_eV": -2.8}}, "states_at_the_fermi_level_per_eV_per_atom": 0.82, "mean_states_per_eV_per_atom_in_ranges_from_the_fermi_level": {"−1.5 to 0 eV": 0.53, "−0.3 to 0 eV": 0.95, "0 to 0.3 eV": 0.95, "0 to 1.5 eV": 1.06}, "shares_at_the_fermi_level_percent": {"La 5d": 82, "La 4f": 7, "Ge 4p": 4, "Te 5p": 2, "the rest": 6}, "states_at_the_fermi_level_per_eV_per_atom_of_its_element": {"La 5d": 1.21, "La 4f": 0.098, "Ge 4s": 0.009, "Ge 4p": 0.13, "Te 5s": 0.007, "Te 5p": 0.066}}, "ground_state": {"method": "r²SCAN+rVV10", "program": "our DFT code", "energy_above_hull_meV_per_atom": 58, "magnetic_order": "none"}, "notes_on_the_results": {"notes": ["Part of La 5d lies far down, among the s bands, which pull its lower mark down to −6.8 eV, so that isn't given as a value.", "Within 1.5 eV of the Fermi level the density of states, per eV and atom and averaged over about 0.1 eV, is highest (2.39) at the upper end of that range. Within 1.5 eV of the Fermi level it is lowest (0.14) at −1.00 eV."]}, "run_times": {"this_property": ["Our DFT code, r²SCAN+rVV10 single point with density of states (18 atoms, 5×5×5 k-mesh, 648-point k-mesh for the density of states): 3.4 min on 16 vCPUs (Intel Xeon)."]}}